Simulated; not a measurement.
{"formula": "AgIn2SbTe2", "space_group": "I-4m2", "property": "infrared spectrum", "method": {"name": "r²SCAN+rVV10, from the harmonic vibrations at Γ and the Born charges, with the response to a field in r²SCAN", "program": "dft", "known_error": "In our tests of r²SCAN on 200 measured infrared and Raman lines of 41 crystals, half of the frequencies were within 1.6% and nine in ten within 7%, soft ones worst, but no intensity was compared with a measurement."}, "notes": ["By symmetry, the optical modes are 2A1, seen in Raman spectra alone; and 3B2 + 5E, seen in both Raman and infrared spectra.", "The lines are at their harmonic, transverse frequencies. Stability away from Γ wasn't calculated. Intensities are areas, averaged over directions and for a mole of the formula as it's written. A relative one has the largest as 100, and is null where symmetry forbids the line. Brackets give the direction of the field that is absorbed. Only the main shares of the kinetic energy are given. A line with no motion named may still stretch bonds.", "The remaining notes are on the crystal's structure and ground state.", "r²SCAN+rVV10 puts Cu's and Ag's filled d levels too high, so such a compound's gap is typically 0.6 to 1.1 eV too narrow, and can close.", "With spin–orbit coupling a gap in r²SCAN+rVV10 is usually too narrow, so it needn't be nearer the real one than the gap without."], "caution": "Some of these results are doubtful; see the notes after them.", "structure": {"cell": {"a": 4.563, "c": 19.538}, "sites": [["Ag", "2a", 0, 0, 0], ["In", "4e", 0, 0, 0.3338], ["Sb", "2c", 0, 0.5, 0.25], ["Te", "4f", 0, 0.5, 0.5804]], "relaxed_in": "r²SCAN+rVV10", "starting_structure": "a calculated one, made by putting other elements into a structure from the Materials Project or the Crystallography Open Database and relaxing it with the learned potential PET-OMat"}, "values": {"infrared_active_lines": 8, "strongest_line_cm-1": null}, "ground_state": {"method": "r²SCAN+rVV10", "program": "dft", "energy_above_hull_meV_per_atom": 17, "magnetic_order": "none"}, "notes_on_the_results": {"notes": ["In r²SCAN+rVV10 the least direct gap is only 0.11 eV, which is too small for us to rely on the response to a field. So the spectrum's numbers are only as calculated, and none but the number of lines counts as a value.", "The Born charges, as means over directions and each element's atoms, are 1.33 for Ag, 2.51 for In, −2.05 for Sb and −2.15 for Te.", "The highest longitudinal wave lies at 189 cm⁻¹.", "Spin–orbit coupling closes the gap in r²SCAN+rVV10, so these values, which leave it out, may be far off."]}, "run_times": {"this_property": ["r²SCAN+rVV10 finite-difference Γ-point phonons with their ground state (6 atoms, 243 k-points): 2.8 min on 16 vCPUs (AMD EPYC).", "r²SCAN DFPT permittivity and Born charges with their ground state (6 atoms, 243 k-points, 2,592-point non-uniform k-mesh for the field's response in a reduced basis): 9.8 min on 16 vCPUs (Intel Xeon).", "Together these used 3.4 vCPU-hours."]}}